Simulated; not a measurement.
{"formula": "VNi4Cu3", "space_group": "I4/mmm", "property": "relaxed structure and formation energy", "method": {"name": "r²SCAN", "program": "dft", "known_error": "On alloys and other crystals with few anions or none in our tests, it missed measured formation enthalpies by 0.05 eV per atom and volumes by 1.5% on average. Its competing phases and elements may have used any of our builds. Put on one zero, their energies agreed within 0.13 meV per atom in nine of ten, but about one magnetic run in fifty ended in another state."}, "notes": ["A learned potential took the relaxation's first steps, and DFT finished it. No distortion of lower symmetry was looked for, except any that an order of spins or orbitals brings, so the crystal may be unstable against one.", "The hull is built from a list of measured and predicted phases of these elements, in the same method. Most of those were relaxed by a learned potential and then loosely by DFT, which in a few left the potential's cell as it was.", "In our tests the cohesive energies of 22 transition metals missed by 0.4 eV per atom on average, and a compound carries its elements' errors in proportion.", "The states at the Fermi level are averaged over about 0.1 eV.", "A label such as Cu1 counts that element's sites, in the structure's order.", "The formation energy is relative to bcc V, ferromagnetic fcc Ni and fcc Cu.", "Our list of phases has no other structure of this formula, so none was compared."], "values": {"formation_energy_eV_per_atom": -0.037, "energy_above_hull_meV_per_atom": 75, "cohesive_energy_eV_per_atom": 4.41, "band_gap_eV": 0.0, "states_at_fermi_level_per_eV_per_atom": 0.8, "unenhanced_sommerfeld_coefficient_mJ_per_K2_per_mol_of_atoms": 1.89, "density_g_per_cm3": 8.95, "volume_Å3_per_atom": 11.05, "magnetic_order": "none", "dimensions_of_bonding": 3, "is_polar": false, "nearest_neighbours_Å": {"Ni–Cu": 2.45, "V–Ni": 2.45}, "neighbours": {"V": "8 Ni at 2.45 Å and 4 Cu at 2.55 Å [cuboctahedron]", "Ni": "2 V at 2.45 Å, 6 Cu (2 at 2.45, 2 at 2.49 and 2 at 2.53 Å) and 4 Ni at 2.55 Å [cuboctahedron]", "Cu1": "8 Ni at 2.45 Å and 4 V at 2.55 Å [cuboctahedron]", "Cu2": "8 Ni (4 at 2.49 and 4 at 2.53 Å) and 4 Cu at 2.55 Å [cuboctahedron]"}, "shortest_distances_of_other_pairs_Å": {"V–V": 3.6}, "lowest_mixture_of_other_formulas": [{"formula": "VNi3", "space_group": "I4/mmm", "share_of_atoms": 0.5, "formation_energy_eV_per_atom": -0.223, "structure_is_from": "the Materials Project"}, {"formula": "Cu", "share_of_atoms": 0.375}, {"formula": "Ni", "share_of_atoms": 0.125}], "energy_above_that_mixture_meV_per_atom": 75}, "structure": {"cell": {"a": 3.601, "c": 13.634}, "sites": [["V", "2a", 0, 0, 0], ["Ni", "8g", 0, 0.5, 0.1218], ["Cu", "2b", 0, 0, 0.5], ["Cu", "4e", 0, 0, 0.2523]], "relaxed_in": "r²SCAN", "before_relaxation": {"source": "a calculated one from the Alexandria database", "space_group": "I4/mmm", "cell": {"a": 3.632, "c": 13.919}, "sites": [["V", "2a", 0, 0, 0], ["Ni", "8g", 0, 0.5, 0.1216], ["Cu", "2b", 0, 0, 0.5], ["Cu", "4e", 0, 0, 0.2525]]}}, "notes_on_the_results": {"notes": ["No lower state came from starting with parallel or opposed spins."]}, "run_times": {"relaxation_and_ground_state": ["The learned potential PET-OMat, first guess at the structure, which DFT may not use (8 atoms): 7 s on 4 vCPUs (Intel Xeon).", "r²SCAN single point, 9 runs: from 5 s (8 atoms, 392 k-points, light settings) to 18 s (16 atoms, 196 k-points, spin-polarised, light settings) on 4 vCPUs (AMD EPYC), summing to 88 s.", "r²SCAN single point, 2 runs (16 atoms, spin-polarised, light settings): 16 s (200 k-points) and 26 s (288 k-points) on 16 vCPUs (AMD EPYC).", "r²SCAN relaxation (8 atoms, 400 k-points, 6 steps): 14 s on 4 vCPUs (AMD EPYC).", "r²SCAN single point with band energies (8 atoms, 512 k-points, bands at 223 k-points): 32 s on 4 vCPUs (AMD EPYC).", "Together these used 21 vCPU-minutes."]}}